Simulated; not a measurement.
{"formula": "MnRhTaO6", "space_group": "P4_2nm", "property": "band gap and magnetic moments under pressure", "method": {"name": "r²SCAN+U (U = 1.7 eV on Mn), from cells of slightly less and more volume with the shape and atoms relaxed, at 0 K", "program": "dft", "known_error": "In our tests of r²SCAN on nine mostly stiff crystals without moments, the gap's dE/d ln V was on average 1.0 eV from the measured one and its dE/dP 7 meV per GPa, though a soft crystal's error per GPa can be many times that, and those tests say nothing of a magnet's slopes."}, "notes": ["The slopes leave out spin–orbit coupling, which can change them.", "The remaining notes are on the crystal's structure and ground state.", "In our tests on oxides, the gap in r²SCAN with a U missed measured ones by 0.5 eV on average, and was about as often too wide as too narrow.", "r²SCAN+U can choose the wrong magnetic order, or give one to a crystal that really has none."], "values": {"gap_slope_with_pressure_meV_per_GPa": 21.2, "gap_slope_with_log_volume_eV": -5.22, "least_direct_gap_slope_with_log_volume_eV": -5.43, "log_moment_slope_with_log_volume": 0.8, "hydrostatic_bulk_modulus_GPa": 246}, "structure": {"cell": {"a": 4.61, "c": 8.92}, "sites": [["Mn", "2a", 0, 0, 0], ["Rh", "2a", 0, 0, 0.3366], ["Ta", "2a", 0, 0, 0.6613], ["O", "4c", 0.1928, 0.1928, 0.1602], ["O", "4c", 0.1896, 0.1896, 0.8365], ["O", "4c", 0.2099, 0.2099, 0.5064]], "relaxed_in": "r²SCAN+U (U = 1.7 eV on Mn)", "starting_structure": "a calculated one from the Alexandria database"}, "ground_state": {"method": "r²SCAN+U", "program": "dft", "energy_above_hull_meV_per_atom": 22, "band_gap_eV": 0.88, "band_gap_with_spin_orbit_eV": 0.89, "magnetic_order": "antiferromagnetic"}, "notes_on_the_results": {"notes": ["With 2% less and more volume (steps of 0.02 in ln V), and the shape and atoms relaxed, in the same magnetic order, the pressure changes by +5.18 and −4.67 GPa, which is a bulk modulus of 246 GPa. Each 1% of volume changes a by 0.36% and c by 0.28%.", "The r²SCAN+U gap changes by +104 meV when squeezed and by −105 meV when stretched, so dE/d ln V is −5.22 eV and dE/dP is 21.2 meV per GPa.", "The least direct gap changes by +107 meV when squeezed and by −110 meV when stretched, so its dE/d ln V is −5.43 eV and its dE/dP is 22.0 meV per GPa.", "The integral of the spin density's size, which is 0.39 μB per atom, changes by −1.50% when squeezed and by +1.69% when stretched, so d ln m/d ln V is 0.80."]}, "run_times": {"this_property": ["r²SCAN+U relaxation in a fixed cell, 7 runs (36 atoms, 108 k-points, spin-polarised): from 74 s (3 steps) to 5.5 min (4 steps) on 16 vCPUs, summing to 24 min.", "r²SCAN+U single point with band energies, 3 runs (36 atoms, 108 k-points, bands at 48 k-points, spin-polarised): 1.8 to 3.1 min each on 16 vCPUs (Intel Xeon), summing to 7.0 min.", "Together these used 8.4 vCPU-hours."]}}